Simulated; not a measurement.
{"formula": "Sr5(PO4)3F", "space_group": "P6_3/m", "property": "core-level shift in X-ray photoemission", "of": {"line": "P 2p", "reference": "CoP, in space group 62"}, "method": {"name": "r²SCAN without spin–orbit coupling, with a core electron taken out of one atom in a supercell of 84 atoms, and the valence electrons relaxed (ΔSCF). Our own script subtracts the reference crystal's result", "program": "VASP 6.6.1, with our DFT code and pydefect 0.10.1 for a charged supercell's images", "known_error": "In our tests on 16 lines of oxides with a gap, 11 shifts were 0.4 to 1.5 eV above the measured ones, by 1.1 on average, and the others, which were Ti's and those of the narrow-gap Bi₂O₂Se, were up to 0.8 below them."}, "notes": ["The hole leaves the supercell charged. The screening part includes a correction of +0.66 eV for its periodic images, with the electrons' permittivity of 2.7 that our DFT code gives in r²SCAN.", "Where P is bonded to oxygen or fluorine, as here, its line is less sure than usual. In our tests on oxides, a second code's shifts differed from VASP's by 0.3 to 0.5 eV.", "Counted from the valence band's top, as the known error's measurements of such crystals are too, a shift tells as much of that top as of the atom's charge. Counted from the Fermi level, as most spectra are, the line would lie higher by up to that top's real distance from the conduction band. The top is r²SCAN's, whose error differs between kinds of state, so a small shift between two crystals with unlike tops may be the functional's.", "A positive shift is a higher binding energy than the reference's. The initial-state part is from the level's depth in the ground state, and the screening part is positive where the hole is screened less well than in the reference. Satellites, vibrations and surfaces are left out.", "The level's depth is from the crystal's own cell, and the screening part from two runs of the supercell with the same settings, with the hole and without. There the hole's atom is a species of its own, and the others may have softer PAW files.", "The reference was calculated at its measured structure.", "The remaining notes are on the crystal's structure and ground state.", "The gap in r²SCAN is typically 20 to 30% too narrow, by our tests."], "structure": {"cell": {"a": 9.725, "c": 7.299}, "sites": [["Sr", "4f", "1/3", "2/3", -0.0003], ["Sr", "6h", 0.0143, 0.2545, 0.25], ["P", "6h", 0.4001, 0.3679, 0.25], ["O", "6h", 0.1494, 0.6688, 0.25], ["O", "6h", 0.5362, 0.1197, 0.25], ["O", "12i", 0.0845, 0.3448, 0.5789], ["F", "2a", 0, 0, 0.25]], "relaxed_in": "r²SCAN", "starting_structure": "a measured one from the Crystallography Open Database"}, "values": {"binding_energy_from_the_valence_band_top_eV": 130.59, "binding_energy_shift_eV": 1.09, "initial_state_part_eV": -1.77, "screening_part_eV": 2.85, "counted_from": "the valence band's top", "reference_counted_from": "the Fermi level"}, "ground_state": {"method": "r²SCAN", "program": "our DFT code", "energy_above_hull_meV_per_atom": 0, "magnetic_order": "none"}, "run_times": {"this_property": ["Our DFT code, r²SCAN DFPT permittivity and Born charges with their ground state (42 atoms, 36 k-points, further k-points of its own for the field's response): 39 s on 16 vCPUs (AMD EPYC).", "pydefect, image-charge correction: 2 s on 4 vCPUs (AMD EPYC).", "Its runs, timed or not, include those on its reference."]}}